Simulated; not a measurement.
{"formula": "LiBaNpN3", "space_group": "Cmcm", "property": "electric field gradients and quadrupole couplings", "method": {"name": "r²SCAN", "program": "dft", "known_error": "In our tests on 74 crystals, none a known magnet or with a U, 83 quadrupole couplings lay typically 10% from the measured ones, but small ones can be far off, and in four salts with nearly degenerate d orbitals Fe's Mössbauer splittings were mostly 1.6 to 3 times too large."}, "notes": ["The gradients are for atoms at rest. Vzz is the tensor's principal value of largest size. A coupling is the size of eQVzz/h, for the isotope's tabulated quadrupole moment Q (Stone, IAEA, INDC(NDS)-0833, 2021). A site's number counts its element's sites in the structure's order.", "Spin–orbit coupling is left out, which can move the gradients at and beside Np. In our tests it moved some heavy elements' by next to nothing, and Bi's in Bi₂Se₃ by over half.", "The gradients are those of the magnetic state, whose order, uneven filling of the orbitals or slight distortion can give a site a gradient or an asymmetry that the structure's symmetry forbids. Where it makes a site's atoms differ, the largest is given. An NQR line leaves out the hyperfine field of that order, which would split it.", "The remaining notes are on the crystal's structure and ground state.", "A partly filled 5f shell has several states in r²SCAN, and a calculation can end in one that is up to 0.1 eV per atom above the lowest, with another gap and another ranking of the magnetic orders.", "The ground state's moments on neptunium are the spins alone, without the orbital moments that spin–orbit coupling brings. The real moments on neptunium, and their order, may be quite different, or they may vanish.", "r²SCAN puts the filled 5f levels of neptunium too high and the empty ones too low, so the real gap may be much wider than r²SCAN's.", "With spin–orbit coupling a gap in r²SCAN is usually too narrow, so it needn't be nearer the real one than the gap without.", "r²SCAN can choose the wrong magnetic order, or give one to a crystal that really has none."], "caution": "Some of these results are doubtful; see the notes after them.", "values": {"sites": {"Li": {"Vzz_1e21_V_per_m2": 0.115, "asymmetry": 0.3, "isotope": "7Li", "quadrupole_coupling_size_MHz": 0.111, "highest_NQR_line_MHz": 0.056}, "Ba": {"Vzz_1e21_V_per_m2": 18.1, "asymmetry": 0.16, "isotope": "137Ba", "quadrupole_coupling_size_MHz": 103, "highest_NQR_line_MHz": 51.9}, "Np": {"Vzz_1e21_V_per_m2": null}, "N1": {"Vzz_1e21_V_per_m2": -1.08, "asymmetry": 0.73, "Vzz_axis": "along a", "isotope": "14N", "quadrupole_coupling_size_MHz": 0.532, "highest_NQR_line_MHz": 0.496}, "N2": {"Vzz_1e21_V_per_m2": -0.68, "asymmetry": 0.67, "Vzz_axis": "towards a neighbouring Li", "isotope": "14N", "quadrupole_coupling_size_MHz": 0.335, "highest_NQR_line_MHz": 0.307}}}, "structure": {"cell": {"a": 3.495, "b": 11.859, "c": 8.578}, "sites": [["Li", "4c", 0, 0.4628, 0.25], ["Ba", "4c", 0, 0.7316, 0.25], ["Np", "4a", 0, 0, 0], ["N", "4c", 0, 0.0446, 0.25], ["N", "8f", 0, 0.3929, 0.0423]], "relaxed_in": "r²SCAN", "starting_structure": "a calculated one from the Alexandria database"}, "ground_state": {"method": "r²SCAN", "program": "dft", "energy_above_hull_meV_per_atom": 0, "magnetic_order": "antiferromagnetic"}, "notes_on_the_results": {"notes": ["In 10²¹ V/m², Vzz comes out as +58.9 (asymmetry 0.87) at Np. That isn't given as a value, since the f shell may be partly filled, and this calculation can't be relied on for which of its orbitals are filled.", "By Löwdin's projections, N1's p orbital along the axis of Vzz holds 1.44 electrons, and the two across it 1.32 each on average; N2's p orbital along the axis of Vzz holds 1.39 electrons, and the two across it 1.30 each on average. These counts move charge from anions to cations, so they compare only between sites with like neighbours, and to about 0.03 electron. In our tests an imbalance of under 0.2 electron followed the gradient poorly.", "Where the asymmetry is near 1, Vzz's sign and axis say little."]}, "run_times": {"this_property": ["r²SCAN single point with electric field gradients (24 atoms, 120 k-points, spin-polarised): 54 s on 16 vCPUs (Intel Xeon).", "r²SCAN single point (24 atoms, 120 k-points, spin-polarised): 74 s on 16 vCPUs (Intel Xeon).", "Together these used 34 vCPU-minutes."]}}